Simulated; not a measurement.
{"formula": "YMoN3", "space_group": "Cmcm", "property": "band gap", "method": {"name": "HSE06, without phonons or spin–orbit coupling, but for the values that name the coupling", "program": "dft", "known_error": "In our tests on 150 semiconductors to which it gave 1 to 4 eV, HSE06 missed the measured gap by 0.3 eV on average, and was up to about 1 eV too narrow in ionic ones."}, "notes": ["Coordinates of k are in the reciprocal axes of the conventional cell."], "structure": {"cell": {"a": 3.435, "b": 13.099, "c": 6.018}, "sites": [["Y", "4c", 0, 0.1839, 0.25], ["Mo", "4c", 0, 0.4283, 0.25], ["N", "4c", 0, 0.9964, 0.25], ["N", "8f", 0, 0.3401, 0.0191]], "relaxed_in": "r²SCAN", "starting_structure": "a calculated one from the Alexandria database"}, "values": {"band_gap_eV": 1.53, "gap_type": "indirect", "valence_top_at": "Γ", "conduction_bottom_at": "zone-boundary point k = (0.5, 0.5, 0)", "least_direct_gap_eV": 1.79, "least_direct_gap_at": "zone-boundary point k = (0, 1, 0)", "band_gap_with_spin_orbit_eV": 1.52}, "ground_state": {"method": "r²SCAN", "program": "dft", "energy_above_hull_meV_per_atom": 16, "band_gap_eV": 0.94, "magnetic_order": "none"}, "notes_on_the_results": {"notes": ["The gap with spin–orbit coupling is HSE06's, less the 0.01 eV that the coupling takes from the gap in r²SCAN on this structure.", "The remaining notes are on the crystal's structure and ground state.", "The crystal lies 16 meV per atom above another structure of this formula, one from the Materials Project in space group C2/c."]}, "run_times": {"this_property": ["HSE06 single point with band energies (10 atoms, 144 k-points, bands at 2 k-points): 24 s on 16 vCPUs (AMD EPYC).", "r²SCAN+SOC single point with band energies (10 atoms, 144 k-points, with a search for the band edges over many further k-points): 13 s on 16 vCPUs (AMD EPYC).", "Together these used 9.9 vCPU-minutes.", "Of these, the runs added for a study of the band edges with spin–orbit coupling (methods run: r²SCAN+SOC) used 3.5 vCPU-minutes.", "A calculation may also rest on runs that weren't added for it."]}}